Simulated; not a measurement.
{"formula": "La8PtSe4S3", "space_group": "R-3m", "property": "orbital make-up of the electronic states", "method": {"name": "r²SCAN+rVV10, with Löwdin's projections of the states", "program": "our DFT code", "known_error": "In our tests on 61 crystals, our DFT code and VASP agreed within 0.05 eV on a centre and 1 point on a share nine times in ten, but another choice of orbitals often changes a share by 10 to 60% of itself, and typically moves a centre by 0.1 eV, or by 0.3 for an early metal's d and 0.7 for a metal's p."}, "notes": ["Our DFT code projects the states on free atoms' orbitals, made orthogonal by Löwdin's method, and our own script averages over energy, so counts and shares are approximate.", "A shell's centre is the mean energy of the middle 80% of its filled states, over all its element's atoms, and its marks are the means around their 10% and 90% points. Its count includes its share of the bonds, so a formally empty shell has one too.", "Energies are from the Fermi level, and states are counted down to −12 eV, or −17 for La 5d, Se 4p and S 3p. A shell may have gaps between its marks, so its centre is a mean and needn't be a level. Weight in a distant band can pull a mark far out, and the centre too.", "Densities of states are of both spins, and are converged to about 5%, except beside narrow peaks and in dips. Those at the Fermi level are averaged over about 0.1 eV, so beside a steep edge they take in its tail.", "The rest of the states lies in shells that aren't named, such as most elements' outer s, or in no orbital, as between the atoms. Most metals' empty p shells aren't projected on, so their neighbours' counts and shares take in part of that weight.", "The d shell of La is wide enough to take in part of the neighbours' states, so its weight in the filled states and at the Fermi level can be too high.", "The f shell of La is empty in the free atom, so its count is mixed in from other states, and its weight in the filled states and at the Fermi level depends much on the projection.", "These states are calculated without spin–orbit coupling, which would split Pt 5d and Se 4p."], "values": {"filled_shells": {"La 5d": {"electrons_per_atom": 2.1, "centre_eV": null, "lower_mark_eV": null, "upper_mark_eV": -0.3}, "La 4f": {"electrons_per_atom": 0.2, "centre_eV": -2.68, "lower_mark_eV": -4.7, "upper_mark_eV": -0.2}, "Pt 5d": {"electrons_per_atom": 8.8, "centre_eV": -3.72, "lower_mark_eV": -4.3, "upper_mark_eV": -3.3}, "Se 4p": {"electrons_per_atom": 4.5, "centre_eV": -4.25, "lower_mark_eV": -5.2, "upper_mark_eV": -3.5}, "S 3p": {"electrons_per_atom": 4.5, "centre_eV": -4.61, "lower_mark_eV": -5.3, "upper_mark_eV": -3.7}}, "states_at_the_fermi_level_per_eV_per_atom": 0.52, "mean_states_per_eV_per_atom_in_ranges_from_the_fermi_level": {"−1.5 to 0 eV": 0.33, "−0.3 to 0 eV": 0.47, "0 to 0.3 eV": 0.65, "0 to 1.5 eV": 0.91}, "shares_at_the_fermi_level_percent": {"La 5d": 72, "La 4f": 12, "Se 4p": 3, "S 3p": 2, "Pt 5d": 1, "the rest": 10}, "states_at_the_fermi_level_per_eV_per_atom_of_its_element": {"La 5d": 0.75, "La 4f": 0.13, "Pt 5d": 0.12, "Se 4p": 0.06, "S 3p": 0.042}}, "structure": {"cell": {"a": 8.463, "c": 20.982}, "sites": [["La", "6c", 0, 0, 0.255], ["La", "18h", 0.167, 0.833, 0.5876], ["Pt", "3a", 0, 0, 0], ["Se", "3b", 0, 0, 0.5], ["Se", "9d", 0.5, 0, 0.5], ["S", "9e", 0.5, 0, 0]], "relaxed_in": "r²SCAN+rVV10", "starting_structure": "a calculated one from the Alexandria database"}, "ground_state": {"method": "r²SCAN+rVV10", "program": "our DFT code", "energy_above_hull_meV_per_atom": 10, "magnetic_order": "none"}, "notes_on_the_results": {"notes": ["Part of La 5d lies far down, among the s bands, which pull its lower mark down to −8.4 eV, and can pull its centre too, which comes out at −3.11 eV, so neither is given as a value.", "Within 1.5 eV of the Fermi level the density of states, per eV and atom and averaged over about 0.1 eV, is highest (2.58) at the upper end of that range. Unaveraged, it is under 0.002, as in a gap or a very light band, from about −2.88 to −1.23 eV."]}, "run_times": {"this_property": ["Our DFT code, r²SCAN+rVV10 single point with density of states (16 atoms, 5×5×5 k-mesh, 10×10×10 k-mesh for the density of states): 45 s on 16 vCPUs (AMD EPYC)."]}}